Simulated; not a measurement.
{"step": "Ru(C6H6)* → Ru* + C6H6*", "abbreviations": {"C6H6": "benzene, C6H6"}, "face": "Ru(10-11)", "about": "Part of a network of reactions for the thermal atomic layer deposition of Ru on itself. The slab was cut from the crystal at rev-vdW-DF2's lattice (a = 2.711, c = 4.276 Å), and is 6.5 Å thick, with its lowest 50% of atoms held. In rev-vdW-DF2 its surface energy is 10% above that of the lowest face that was tried, (0001). In rev-vdW-DF2's tests of this slab with Cl, CO and an adatom, a finer k-mesh than the energies' moved an energy of adsorption by up to 0.02 eV (1.0%), a wider cell (where the site was the same) by 0.008 eV (0.4%), and more held layers by 0.09 eV (4.8%), where the percentages are of those energies' mean size.", "method": "Plane-wave PAW DFT in our DFT code. rev-vdW-DF2 made the structures and vibrations, from starts that learned potentials proposed, and r²SCAN+rVV10, optB88-vdW and RPBE are single points on those structures. optB88-vdW is close kin to rev-vdW-DF2, so their agreement shows little, and RPBE has no dispersion, so it binds large fragments too weakly. A star marks what is adsorbed. Each fragment is alone in its cell on a clean face, where a film that grows is crowded and rough. Energies are electronic, with no zero-point energy unless they say so. The slab is Ru56, with its lowest 28 atoms held, in a cell of 0.93 nm² by 25 Å, with a dipole correction. Its k-mesh is 2×2 shifted for structures and 3×3 for energies, which are extrapolated from a Gaussian smearing of 0.2 eV. Each energy had a search for lower electronic states. rev-vdW-DF2's also tested for a magnet, and the other methods have spin only where it found one. Wavenumbers are with the slab held still, so by the reduced mass the stretch of a bond to one of its atoms is too low, by up to about half where that atom is much the lighter. Reactants and products are each at their lowest found, and apart, from runs that aren't among those timed here. Atoms count as bonded within 1.22 times the sum of their covalent radii plus 0.1 Å, and hollows of different stacking aren't told apart.", "search": "The learned potential PET-MAD began 32 scans, and refined the lowest, which it also tried at 24 other places. Another learned potential climbed from 32 copies of the lowest tops. DFT tried 2 of the lowest paths, and a lower one may exist. Moves between sites and conformers are taken to be faster than the step. One calculator jumped between all these structures, which is the likely cause of any warning on its trajectory's energy.", "known_errors": ["Against 15 barriers of small molecules on Ru, Rh, Ir and NiAl, derived from measurements (three are those of functionals that match molecular beams, one of them RPBE), the mean absolute error was 0.41 eV (46% of the mean size) in rev-vdW-DF2, 0.50 (55%) in r²SCAN+rVV10, 0.35 (39%) in optB88-vdW and 0.16 (18%) in RPBE. On average rev-vdW-DF2 put the 7 from the gas 0.56 eV (77%) too low, the 5 splittings on the surface 0.29 eV (31%) too low and the 3 recombinations 0.28 eV (22%) too high. In rev-vdW-DF2, 29 differences between them of over 0.2 eV (0.87 on average) were 58% off, and 86% had the right sign. So rev-vdW-DF2 missed our pass mark (0.2 eV and 25%, with differences under 50% off and 85% right in sign). RPBE met it. Trends between faces are barely tested. No measured case had a halogen, a precursor or a large ligand, or was on Mo or a silicide.", "In all 26 whole reactions that were checked against tabulated enthalpies (of metal halides, carbonyls and RuO₄), all four methods put the way from the gaseous precursor to the film too far uphill, by a mean 1.6 to 1.9 eV a molecule (47% to 57% of the mean size). Their spread doesn't show this error, and how it's shared among the steps is unknown.", "A random 162 steps were searched again on PET-MAD alone, about three times as hard and from another seed. In rev-vdW-DF2 its top was over 0.1 eV lower (about 14% of a typical barrier) in 24, and that much higher in 11. Only 10 of the lower ones were converged saddles that lead to the products, and those were at most 0.5 eV lower.", "As a test of the program alone, VASP made r²SCAN+rVV10 single points on the same structures for 1099 steps of smaller fragments without spin. Its barriers differed from our DFT code's by a mean 0.004 eV (0.6% of their mean size), and by at most 0.03."], "outcome": "The top is a saddle that was converged on DFT's forces, with a negative curvature along its mode. DFT relaxations from its two sides gave the structures before and after it. Those could stop at 0.05 eV/Å, so either may be a shelf and no true minimum. The Ru–C distance is already 2.79 Å in the minimum before this saddle, which is past what counts as a bond. ", "top_above_the_reactants_eV": {"r²SCAN+rVV10": 0.24, "optB88-vdW": 0.12, "RPBE": 0.16}, "reaction_energy_eV": {"rev-vdW-DF2": -0.4, "r²SCAN+rVV10": -0.41, "optB88-vdW": -0.4, "RPBE": -0.44, "range": "0.04 eV, 10% of their mean size (0.01 eV without RPBE)", "signs": "agree"}, "rates": {"about": "By transition-state theory, at kT/h over the highest in free energy of the top and the two sides, with no tunnelling, diffusion or count of equivalent paths. Where two fragments meet, a constant is per site, and is to be multiplied by both coverages. The adsorbate's atoms vibrate harmonically on a rigid slab, with imaginary modes and those under 50 cm⁻¹ raised to that, which understates the entropy of what is loosely bound.", "°C": [200, 300, 400], "forward": {"rev-vdW-DF2_zero_point_change_to_the_top_eV": 0.02, "rev-vdW-DF2_prefactor_over_the_top_at_300_°C_per_s": "1.0e+13", "log10_rate_constant_per_s": {"rev-vdW-DF2": [10.8, 11.2, 11.5], "r²SCAN+rVV10": [10.2, 10.7, 11.1], "optB88-vdW": [11.4, 11.7, 11.9], "RPBE": [11.1, 11.4, 11.7], "range": [1.2, 1.0, 0.8], "range_without_RPBE": [1.2, 1.0, 0.8]}}, "backward": {"rev-vdW-DF2_zero_point_change_to_the_top_eV": -0.01, "rev-vdW-DF2_prefactor_over_the_top_at_300_°C_per_s": "9.0e+12", "log10_rate_constant_per_s": {"rev-vdW-DF2": [6.8, 7.9, 8.7], "r²SCAN+rVV10": [6.1, 7.4, 8.2], "optB88-vdW": [7.5, 8.5, 9.2], "RPBE": [6.7, 7.8, 8.6], "range": [1.4, 1.1, 1.0], "range_without_RPBE": [1.4, 1.1, 1.0]}}}, "in_rev-vdW-DF2": {"apart": {"Ru(C6H6)*": "Ru to 4 Ru; C to 1 Ru (×5)", "Ru*": "Ru to 4 Ru", "C6H6*": "C to 1 Ru (×4); C to 2 Ru (×2)"}, "along_the_path": {"before": {"eV_against_the_top_on_the_structures_mesh": -0.04, "parting_Ru1–C2_Å": 2.79, "bonded": "Ru to 4 Ru; C to 1 Ru (×6)"}, "top": {"eV_against_the_top_on_the_structures_mesh": 0.0, "parting_Ru1–C2_Å": 3.09, "bonded": "Ru to 4 Ru; C to 1 Ru (×6)"}, "after": {"eV_against_the_top_on_the_structures_mesh": -0.19, "parting_Ru1–C2_Å": 3.79, "bonded": "Ru to 4 Ru; C to 1 Ru (×6)"}}, "at_the_top": {"bonds_to_the_slab_Å": {"Ru1–Ru(s)": [2.4, 2.47, 2.53, 2.56], "C2–Ru(s)": [2.46], "C4–Ru(s)": [2.18], "C6–Ru(s)": [2.39], "C8–Ru(s)": [2.15], "C10–Ru(s)": [2.4], "C12–Ru(s)": [2.15]}, "own_bonds_Å": {"C2–C4": 1.45, "C4–C6": 1.43, "C6–C8": 1.45, "C8–C10": 1.45, "C2–C12": 1.46, "C10–C12": 1.44}, "bader_charge_e": -0.51, "bader_charges_e": {"Ru1": -0.08, "C2": -0.1, "C4": -0.11, "C6": -0.11, "C8": -0.11, "C10": -0.11, "C12": -0.11}, "work_function_eV": {"clean": 5.2, "with_it": 4.06}, "d_band_centre_of_the_bonded_atoms_when_clean_eV": -1.38, "largest_move_of_a_slab_atom_Å": 0.12, "wavenumbers_cm-1": "61i 78 92 98 110 201 269 273 287 445 453 510 540 593 726 731 780 805 846 864 879 910 930 983 1047 1088 1110 1255 1316 1342 1357 1381 1407 2801 2927 2978 3034 3049 3094", "structure_Å": "Ru1 0.00 0.00 1.51; C2 1.59 2.61 1.97; H3 1.06 1.81 2.52; C4 0.87 3.87 1.88; H5 -0.20 3.87 2.15; C6 1.57 5.12 1.90; H7 0.99 6.03 2.11; C8 3.01 5.17 2.09; H9 3.43 6.03 2.61; C10 3.73 3.91 2.14; H11 4.76 3.93 2.50; C12 3.03 2.65 2.13; H13 3.52 1.79 2.59; Ru(s) 1.29 1.44 -0.17; Ru(s) 1.28 -1.31 -0.23; Ru(s) -1.35 1.47 0.06; Ru(s) -1.34 -1.36 0.06; Ru(s) 1.27 4.13 -0.25; Ru(s) 3.59 5.49 0.05; Ru(s) 3.61 2.72 0.06"}}, "notes_on_the_results": {"doubts": ["Ru(C6H6)* has a ring that lies on the slab, and holds its Ru by only one carbon, so it's well on the way to splitting."]}, "run_times": ["a search for a fragment's poses with the learned potential PET-MAD (69 atoms): 784 s on 16 vCPUs (Intel Xeon).", "a search for a step's saddles with the learned potential PET-MAD (69 atoms): 1,705 s on 16 vCPUs (AMD EPYC).", "rev-vdW-DF2 search for a saddle and its ends in our DFT code, with the learned potential PET-MAD choosing the steps, 6 runs (69 atoms): 331 to 966 s each on 16 vCPUs (AMD EPYC, Intel Xeon).", "rev-vdW-DF2 relaxation of a slab in our DFT code (56 atoms): 27 s on 16 vCPUs (AMD EPYC).", "rev-vdW-DF2 single point on a slab in our DFT code, with a search for lower electronic states, 3 runs (56 to 69 atoms): 19 to 386 s each on 16 vCPUs (AMD EPYC).", "r²SCAN+rVV10 single point on a slab in our DFT code, with a search for lower electronic states, 2 runs (56 to 69 atoms): 107 to 199 s each on 16 vCPUs (AMD EPYC).", "optB88-vdW single point on a slab in our DFT code, with a search for lower electronic states, 2 runs (56 to 69 atoms): 48 to 68 s each on 16 vCPUs (AMD EPYC, Intel Xeon).", "RPBE single point on a slab in our DFT code, with a search for lower electronic states, 2 runs (56 to 69 atoms): 29 to 123 s each on 16 vCPUs (AMD EPYC, Intel Xeon).", "searches for saddles and their ends with a learned potential, and not DFT (69 atoms): 27 s on one shared H100.", "rev-vdW-DF2 force constants of an adsorbate by finite differences in our DFT code, 3 runs (69 atoms): 281 to 802 s each on 16 vCPUs (AMD EPYC, Intel Xeon)."]}